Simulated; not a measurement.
{"formula": "Ti4SiN2", "space_group": "Cmcm", "property": "orbital make-up of the electronic states", "method": {"name": "r²SCAN, with Löwdin's projections of the states", "program": "our DFT code", "known_error": "In our tests on 61 crystals, our DFT code and VASP agreed within 0.05 eV on a centre and 1 point on a share nine times in ten, but another choice of orbitals often changes a share by 10 to 60% of itself, and typically moves a centre by 0.1 eV, or by 0.3 for an early metal's d and 0.7 for a metal's p."}, "notes": ["Our DFT code projects the states on free atoms' orbitals, made orthogonal by Löwdin's method, and our own script averages over energy, so counts and shares are approximate.", "A shell's centre is the mean energy of the middle 80% of its filled states, over all its element's atoms, and its marks are the means around their 10% and 90% points. Its count includes its share of the bonds, so a formally empty shell has one too.", "What a shell has below the lowest energy that is counted, as in the 2s bands of N, O and F, is left out, so its count can be short.", "Energies are from the Fermi level, and states are counted down to −12 eV. A shell may have gaps between its marks, so its centre is a mean and needn't be a level. Weight in a distant band can pull a mark far out, and the centre too.", "Densities of states are of both spins, and are converged to about 5%, except beside narrow peaks and in dips. Those at the Fermi level are averaged over about 0.1 eV, so beside a steep edge they take in its tail.", "The rest of the states lies in shells that aren't named, such as most elements' outer s, or in no orbital, as between the atoms. Most metals' empty p shells aren't projected on, so their neighbours' counts and shares take in part of that weight."], "values": {"filled_shells": {"Ti 3d": {"electrons_per_atom": 2.8, "centre_eV": -2.63, "lower_mark_eV": -6.0, "upper_mark_eV": -0.4}, "Si 3p": {"electrons_per_atom": 3.1, "centre_eV": -3.39, "lower_mark_eV": -5.8, "upper_mark_eV": -2.0}, "N 2p": {"electrons_per_atom": 4.2, "centre_eV": -5.33, "lower_mark_eV": -6.5, "upper_mark_eV": -4.1}}, "states_at_the_fermi_level_per_eV_per_atom": 0.51, "mean_states_per_eV_per_atom_in_ranges_from_the_fermi_level": {"−1.5 to 0 eV": 0.48, "−0.3 to 0 eV": 0.41, "0 to 0.3 eV": 0.62, "0 to 1.5 eV": 0.64}, "shares_at_the_fermi_level_percent": {"Ti 3d": 89, "N 2p": 3, "Si 3p": 3, "the rest": 5}, "states_at_the_fermi_level_per_eV_per_atom_of_its_element": {"Ti 3d": 0.79, "Si 3p": 0.1, "N 2p": 0.062}}, "structure": {"cell": {"a": 3.149, "b": 10.136, "c": 10.596}, "sites": [["Ti", "4a", 0, 0, 0], ["Ti", "4c", 0, 0.4185, 0.25], ["Ti", "8f", 0, 0.2629, 0.6061], ["Si", "4c", 0, 0.1081, 0.25], ["N", "8f", 0, 0.3652, 0.0615]], "relaxed_in": "r²SCAN", "starting_structure": "a calculated one from the Alexandria database"}, "ground_state": {"method": "r²SCAN", "program": "our DFT code", "energy_above_hull_meV_per_atom": 49, "magnetic_order": "none"}, "notes_on_the_results": {"notes": ["Within 1.5 eV of the Fermi level the density of states, per eV and atom and averaged over about 0.1 eV, is highest (0.89) at +1.15 eV. Within 1.5 eV of the Fermi level it is lowest (0.35) at −1.40 eV."]}, "run_times": {"this_property": ["Our DFT code, r²SCAN single point with density of states (14 atoms, 576 k-points, 3,388-point k-mesh for the density of states): 46 s on 16 vCPUs (AMD EPYC)."]}}